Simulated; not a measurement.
{"formula": "TiV3O8", "space_group": "Cm", "property": "surface energy and work function", "of": {"face": "(0 1 0)", "termination": "0.5 O (out of TiV3O8), with TiV3O7.5 (out of TiV3O8) at 1.85 Å and TiV3O8 at 3.70 Å beneath it as cut"}, "method": {"name": "r²SCAN on a slab", "program": "dft"}, "notes": ["The cut isn't flat, but goes round some atoms.", "The cut breaks 8.1 V–O (1.88 to 1.93 Å) and 4.1 Ti–O (1.93 to 2.06 Å) bonds per nm², for the two new faces together.", "In r²SCAN+U (U = 1.4 eV on Ti and 1 eV on V) the crystal has a gap of 0.35 eV. Here it's relaxed and cut without the U, which our slabs keep only for closed shells, or for magnets with a clear gap. The slab's d or f electrons may still have settled in other orbitals than the crystal's, which isn't checked directly.", "The slab is bare and stoichiometric. A learned potential (PET-OMat) chose its cut and starting positions, from which r²SCAN relaxed it.", "The remaining notes are on the crystal's structure and ground state.", "Without a U, r²SCAN can turn an insulating oxide or halide with moments into a metal.", "r²SCAN can give a metal moments that are too large, or that the real one lacks, and can choose the wrong order."], "caution": "Some of these results are doubtful; see the notes after them.", "structure": {"cell": {"a": 12.007, "b": 3.697, "c": 6.444, "beta": 106.81}, "sites": [["Ti", "2a", 0, 0, 0], ["V", "2a", 0.0946, 0, 0.5764], ["V", "2a", 0.2953, 0, 0.9794], ["V", "2a", 0.392, 0, 0.5575], ["O", "2a", 0.0602, 0, 0.2848], ["O", "2a", 0.1365, 0, 0.9138], ["O", "2a", 0.2493, 0, 0.6464], ["O", "2a", 0.3339, 0, 0.2908], ["O", "2a", 0.4584, 0, 0.9361], ["O", "2a", 0.5581, 0, 0.5778], ["O", "2a", 0.8262, 0, 0.9839], ["O", "2a", 0.9328, 0, 0.6296]], "relaxed_in": "r²SCAN", "starting_structure": "a calculated one from the Alexandria database", "slab": {"atoms": 144, "thickness_A": 11.1, "surface_cell": {"a": 12.01, "b": 12.89, "gamma": 73.2}}}, "values": {"surface_energy_J_per_m2": null, "work_function_eV": null}, "ground_state": {"method": "r²SCAN", "program": "dft", "energy_above_hull_meV_per_atom": 19, "magnetic_order": "ferromagnetic"}, "notes_on_the_results": {"notes": ["More than 3.5 Å below the face, neighbouring atoms move 0.9 Å against each other as the slab relaxes, so it may no longer be a piece of this crystal. So its figures are unreliable, and none is given as a value.", "The remaining notes are on the crystal's structure and ground state.", "The crystal's relaxation began in space group Cc with 24 atoms in the primitive cell, and ended within 0.03 Å of the higher symmetry of space group Cm."], "on_the_method": {"known_error": "None applies, since it gives no value."}}, "run_times": {"this_property": ["The learned potential PET-OMat, first guess at the structure, which DFT may not use (24 atoms): 17 s on 4 vCPUs (Intel Xeon).", "The learned potential PET-OMat, screening and relaxations of candidate slabs, 5 runs: from 9 s (at most 96 atoms) to 6.1 min (at most 96 atoms, 12 faces) on 16 vCPUs, summing to 17 min.", "r²SCAN relaxation in a fixed cell, 4 runs (spin-polarised, cell with vacuum): from 3.0 min (48 atoms, 30 k-points, 9 steps) to 24 min (144 atoms, 9 k-points, 18 steps) on 16 vCPUs, summing to 47 min.", "r²SCAN single point, 5 runs (spin-polarised): from 2.7 min (24 atoms, 825 k-points) to 4.5 min (24 atoms, 900 k-points) on 16 vCPUs, summing to 16 min.", "r²SCAN single point, 2 runs (144 atoms, 25 k-points, spin-polarised, cell with vacuum): 5.2 to 7.5 min each on 32 vCPUs (AMD EPYC).", "Together these used 28 vCPU-hours.", "These runs were for 4 cuts of its faces together."]}}